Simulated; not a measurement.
{"formula": "Tl2MnBr3F", "space_group": "Immm", "property": "band gap", "method": {"name": "HSE06, without phonons or spin–orbit coupling, but for the values that name the coupling", "program": "dft", "known_error": "In our tests on 44 magnetic insulators of 3d metals, HSE06 missed the measured gap, mostly an edge of absorption, by 0.7 eV on average, and was usually too wide."}, "notes": ["Whether the gap is direct is judged in the zone of the magnetic cell, which is twice as large as the crystal's primitive cell and folds its bands.", "Excitations within a partly filled d shell can absorb light far below this gap.", "That is with the moments along c, and is only an estimate, since a magnet's band edges may be other states in the two methods.", "The remaining notes are on the crystal's structure and ground state.", "r²SCAN+U+rVV10 can choose the wrong magnetic order, or give one to a crystal that really has none."], "values": {"band_gap_eV": 2.77, "gap_type": "direct", "least_direct_gap_eV": 2.77, "band_gap_with_spin_orbit_eV": 2.49, "sizes_of_the_largest_moments_within_atomic_spheres_μB": {"Mn": 4.11}}, "structure": {"cell": {"a": 4.062, "b": 5.399, "c": 17.322}, "sites": [["Tl", "4i", 0, 0, 0.3492], ["Mn", "2a", 0, 0, 0], ["Br", "2d", 0.5, 0, 0.5], ["Br", "4i", 0, 0, 0.1587], ["F", "2b", 0, 0.5, 0.5]], "relaxed_in": "r²SCAN+U+rVV10 (U = 1.7 eV on Mn)", "starting_structure": "a calculated one from the Alexandria database"}, "ground_state": {"method": "r²SCAN+U+rVV10", "program": "dft", "energy_above_hull_meV_per_atom": 28, "band_gap_eV": 2.38, "band_gap_with_spin_orbit_eV": 2.1, "magnetic_order": "antiferromagnetic"}, "notes_on_the_results": {"notes": ["The gap with spin–orbit coupling is HSE06's, less the 0.28 eV that the coupling takes from the gap in r²SCAN+U+rVV10 on this structure."]}, "run_times": {"this_property": ["HSE06 single point with band energies (14 atoms, 20 k-points, bands at 3 k-points, spin-polarised): 35 s on 16 vCPUs (Intel Xeon).", "PBEsol+U single point (14 atoms, 12 k-points, spin-polarised): 12 s on 4 vCPUs (Intel Xeon).", "HSE06 single point (14 atoms, 20 k-points, spin-polarised): 17 s on 16 vCPUs (Intel Xeon).", "Together these used 15 vCPU-minutes."]}}